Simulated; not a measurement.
{"material": "amorphous SiO₂/largely crystalline HfO₂ with an oxide layer of 75% V and 25% Sr", "family": "dipole layers between amorphous silica and largely crystalline hafnia", "design": {"dopant": "V", "codopant": "Sr", "share": 25}, "added_cations_1e14_per_cm2": {"Sr": 1.81, "V": 5.44}, "method": "Learned potentials made this structure. NEP89 quenched the two films, and PET-MAD relaxed them, and then, with every mass set to 25 u, melted the middle of the stack at 5000 K, held it at 3200 K for 4.5 ps, cooled it to 1400 K in 9 ps and then to 100 K, and relaxed it. r²SCAN at 500 eV (PAW, Γ point, dipole correction) then relaxed it for up to 12 steps, towards 0.12 eV/Å. Atoms tagged 0 stayed where the potentials put them, and those tagged 2 moved as one body. The undoped stacks' and crystalline oxides' values were calculated beforehand in the DFT code, with the same PAW files. A threshold shift is the vacuum step of a blank, which is the same stack with a layer of HfO₂, less this stack's.", "check_against_measurements": "This method missed its check: for six elements, differences between mean shifts were 0.32 V off, where 0.25 was allowed and predicting no change gives 0.44. That supports a large change's direction, and not its size. The other quantities are unchecked. Measured with Sr alone, in other stacks: the most negative of five caps of unknown dose (Kirsch et al., Applied Physics Letters, 2008), whose shifts were 0.25 to 0.6 V in size (Sivasubramani et al., VLSI Symposium 2007). No measured shift was compared for V.", "limits": "There is no silicon channel, gate metal or fixed charge, and the layer was put at the interface by hand. The potentials have no explicit long-range electrostatics. PET-MAD's energies favour large dipoles more than r²SCAN's do, so it probably exaggerates differences between layers. The slab's free faces can set its gap. The melt's height is fixed by an assumed volume for each oxide, which the added thickness mostly repeats.", "note": "This is one small glass. Its step scatters from glass to glass by 0.6 to 1.2 V, depending on the layer, so only the mean of many is a prediction. A state's shares are as the DFT code divides it among the atoms, and another division would give other shares.", "zero_of_the_shifts": "The blank only adds HfO₂ to HfO₂, which should shift nothing, yet its vacuum step lies 0.26 ± 0.05 V from that of the stack with no layer, for an unknown cause. So the zero of these shifts is unsure by about that much, and those from the blank were mostly more negative than the measured ones.", "threshold_shift_of_all_cells_V": {"mean": -0.378, "standard_error": 0.071, "cells": 126, "mean_from_the_stack_with_no_layer": -0.111}, "r2SCAN": {"vacuum_step_hafnia_less_silica_eV": -2.053, "slab_gap_eV": 1.684, "highest_filled_state_shares": {"Si": 0.04, "O": 0.95, "Hf": 0.0, "V": 0.0, "Sr": 0.01}, "lowest_empty_state_shares": {"Si": 0.0, "O": 0.25, "Hf": 0.03, "V": 0.73, "Sr": 0.0}, "threshold_shift_V": 0.573, "largest_force_left_eV_per_angstrom": 0.074, "dopants": {"Sr": {"effective_coordination_number": 5.61, "oxygen_bond_angstrom": 2.621, "share_of_its_oxygens_on_Si": 0.36, "share_of_its_oxygens_on_Hf": 0.36}, "V": {"effective_coordination_number": 3.69, "oxygen_bond_angstrom": 1.714, "share_of_its_oxygens_on_Si": 0.17, "share_of_its_oxygens_on_Hf": 0.67}}, "Si_O_Si_bridges": 45, "oxygens_on_one_Si": 7, "O_O_bonds": 0}, "structure_from_the_learned_potentials": {"cell_angstrom": [10.5, 10.5, 30.0], "elements": "Si O Si O O O O O O Si O O Si O O O Si O O O Si O O O Si O O O O O Si O Si Si Si Si Si Si O O O O O Si Si O O O Si O O Si O Si Si O O Si O Si O O O O Si O O O O O Si O O Hf O O O O O O O O Hf Hf O Hf O O Hf O O O O O O O O O Hf Hf Hf Hf Hf Hf Hf O Hf O O O O O Hf Hf Hf Hf O O O Hf O O O Hf O O O Hf O O O O O Hf Hf O O O O Hf O Hf O O O O O V V Sr V V O O Sr O O O V V O O O O O O O O O", "tags": "0010100110000100011111110000010100001110001101101101011001100100011011102112212211121121212121122212121112211112112122112222112222121221121212211111111111111111111111111", "positions_angstrom": [[4.132, 8.754, 6.042], [2.688, 8.373, 5.341], [0.764, 0.236, 11.636], [7.721, 10.191, 6.404], [7.96, 8.904, 12.537], [3.812, 10.216, 6.65], [1.936, 1.716, 6.161], [4.331, 2.47, 10.436], [6.068, 8.546, 10.941], [5.612, 3.394, 6.754], [0.353, 2.418, 8.251], [10.269, 0.332, 6.757], [8.254, 7.881, 8.578], [9.289, 3.048, 10.38], [8.756, 3.938, 8.013], [3.432, 5.638, 8.461], [9.342, 2.672, 8.844], [1.094, 0.422, 13.257], [9.822, 7.045, 12.061], [6.98, 2.191, 10.667], [3.406, 7.32, 11.815], [8.503, 3.368, 12.686], [7.948, 1.088, 12.761], [1.139, 6.72, 9.961], [0.407, 1.832, 6.712], [3.043, 1.366, 8.43], [9.001, 9.326, 8.561], [4.945, 4.82, 6.331], [0.233, 7.231, 5.662], [3.889, 8.743, 12.416], [9.237, 6.753, 6.101], [3.521, 7.542, 10.189], [8.638, 3.799, 6.386], [2.546, 6.866, 9.086], [3.883, 5.871, 6.906], [1.753, 7.31, 6.188], [0.667, 7.488, 11.36], [7.263, 10.236, 13.161], [4.318, 10.417, 10.345], [9.83, 2.774, 5.885], [2.514, 5.866, 6.01], [5.71, 3.415, 8.359], [2.017, 1.041, 10.894], [1.266, 0.726, 14.831], [7.04, 8.724, 6.185], [1.929, 7.019, 12.326], [1.323, 3.519, 17.987], [8.46, 1.379, 8.366], [5.794, 3.102, 9.984], [9.84, 0.925, 11.328], [4.424, 7.41, 6.931], [7.433, 7.782, 11.469], [5.634, 8.903, 5.38], [5.769, 5.371, 12.025], [8.538, 2.065, 11.504], [9.16, 6.843, 7.724], [8.917, 5.226, 5.673], [3.375, 1.206, 10.011], [8.118, 7.384, 10.075], [3.354, 1.25, 6.862], [6.888, 8.104, 7.706], [0.799, 9.159, 11.219], [7.098, 3.296, 6.089], [4.581, 2.198, 6.35], [8.854, 0.055, 7.516], [5.24, 1.131, 20.708], [5.674, 10.472, 12.725], [1.863, 7.658, 7.808], [5.873, 4.597, 10.631], [4.367, 6.103, 12.246], [4.97, 9.562, 11.535], [8.114, 7.74, 5.438], [9.133, 1.551, 24.605], [4.166, 10.045, 20.465], [7.974, 5.144, 21.004], [6.324, 1.549, 24.655], [9.134, 5.053, 24.603], [9.87, 8.203, 16.504], [1.394, 3.3, 22.844], [3.889, 8.55, 24.606], [7.982, 10.08, 19.098], [8.465, 4.032, 18.483], [7.96, 3.145, 16.773], [10.428, 10.298, 24.232], [3.621, 3.749, 16.156], [4.732, 3.0, 20.75], [3.884, 1.556, 24.601], [4.48, 1.397, 16.97], [7.761, 1.551, 23.132], [8.132, 1.259, 17.071], [3.925, 6.799, 22.646], [5.097, 9.588, 18.651], [9.139, 8.552, 24.606], [5.847, 4.245, 13.232], [8.217, 8.457, 20.968], [3.881, 5.054, 24.607], [6.323, 5.049, 24.656], [3.918, 3.307, 22.646], [6.658, 5.112, 19.22], [5.178, 6.8, 24.232], [3.649, 9.929, 17.263], [2.512, 5.051, 23.13], [8.754, 3.254, 20.415], [9.415, 6.593, 20.523], [4.098, 6.625, 20.56], [6.644, 3.3, 22.843], [10.43, 6.8, 24.228], [2.126, 8.493, 17.291], [2.663, 1.999, 20.949], [6.615, 3.204, 19.929], [8.058, 1.467, 21.099], [9.17, 3.299, 22.649], [1.496, 3.422, 20.006], [8.938, 10.008, 17.289], [7.76, 5.051, 23.132], [9.341, 0.055, 20.496], [9.173, 10.299, 22.648], [1.074, 5.051, 24.653], [6.856, 7.229, 14.944], [6.749, 8.414, 19.357], [1.073, 1.549, 24.659], [6.33, 8.552, 24.658], [6.647, 10.299, 22.84], [5.173, 3.301, 24.23], [5.314, 5.073, 20.837], [10.404, 4.7, 20.438], [6.649, 6.802, 22.845], [5.181, 10.299, 24.23], [1.397, 10.301, 22.844], [3.923, 10.297, 22.649], [8.001, 6.744, 19.075], [9.173, 6.802, 22.646], [2.653, 5.052, 20.885], [2.516, 8.552, 23.132], [2.51, 1.551, 23.133], [2.734, 8.338, 20.787], [10.372, 1.988, 20.132], [1.4, 6.802, 22.838], [3.774, 3.378, 18.943], [10.424, 3.299, 24.232], [5.356, 8.399, 20.881], [7.765, 8.551, 23.133], [1.08, 8.549, 24.655], [9.88, 3.026, 16.178], [7.007, 6.403, 12.228], [0.557, 7.318, 19.346], [1.205, 7.962, 14.696], [1.218, 8.87, 19.584], [0.971, 3.566, 16.264], [4.292, 1.767, 14.419], [7.346, 3.63, 13.926], [6.483, 8.612, 15.673], [7.306, 8.68, 17.209], [0.896, 5.064, 15.659], [9.579, 6.555, 14.336], [0.378, 9.217, 20.977], [6.772, 2.418, 14.955], [2.623, 10.192, 19.076], [0.923, 8.764, 16.042], [4.475, 3.102, 17.378], [2.57, 10.451, 15.467], [4.82, 8.871, 15.952], [1.639, 2.294, 15.043], [6.044, 3.967, 17.402], [7.24, 9.978, 14.782], [8.042, 4.618, 15.099], [10.469, 9.966, 18.67], [5.355, 6.714, 18.914], [0.086, 0.018, 15.75]]}, "structure_after_r2SCAN": {"cell_angstrom": [10.5, 10.5, 30.0], "elements": "Si O Si O O O O O O Si O O Si O O O Si O O O Si O O O Si O O O O O Si O Si Si Si Si Si Si O O O O O Si Si O O O Si O O Si O Si Si O O Si O Si O O O O Si O O O O O Si O O Hf O O O O O O O O Hf Hf O Hf O O Hf O O O O O O O O O Hf Hf Hf Hf Hf Hf Hf O Hf O O O O O Hf Hf Hf Hf O O O Hf O O O Hf O O O Hf O O O O O Hf Hf O O O O Hf O Hf O O O O O V V Sr V V O O Sr O O O V V O O O O O O O O O", "tags": "0010100110000100011111110000010100001110001101101101011001100100011011102112212211121121212121122212121112211112112122112222112222121221121212211111111111111111111111111", "positions_angstrom": [[4.132, 8.754, 6.042], [2.688, 8.373, 5.341], [0.8, 0.237, 11.588], [7.721, 10.191, 6.404], [7.985, 8.94, 12.438], [3.812, 10.216, 6.65], [1.936, 1.716, 6.161], [4.355, 2.452, 10.458], [6.057, 8.499, 10.919], [5.612, 3.394, 6.754], [0.353, 2.418, 8.251], [10.269, 0.332, 6.757], [8.254, 7.881, 8.578], [9.314, 3.071, 10.372], [8.756, 3.938, 8.013], [3.432, 5.638, 8.461], [9.342, 2.672, 8.844], [1.198, 0.388, 13.194], [9.837, 7.07, 12.058], [6.999, 2.238, 10.666], [3.4, 7.34, 11.814], [8.578, 3.404, 12.657], [7.989, 1.11, 12.725], [1.139, 6.7, 9.952], [0.407, 1.832, 6.712], [3.043, 1.366, 8.43], [9.001, 9.326, 8.561], [4.945, 4.82, 6.331], [0.233, 7.231, 5.662], [3.901, 8.764, 12.398], [9.237, 6.753, 6.101], [3.512, 7.551, 10.19], [8.638, 3.799, 6.386], [2.546, 6.866, 9.086], [3.883, 5.871, 6.906], [1.753, 7.31, 6.188], [0.662, 7.505, 11.318], [7.293, 10.254, 13.083], [4.336, 10.398, 10.294], [9.83, 2.774, 5.885], [2.514, 5.866, 6.01], [5.71, 3.415, 8.359], [2.05, 1.042, 10.864], [1.41, 0.696, 14.754], [7.04, 8.724, 6.185], [1.914, 7.047, 12.307], [1.599, 3.497, 17.851], [8.46, 1.379, 8.366], [5.8, 3.12, 9.974], [9.889, 0.954, 11.318], [4.424, 7.41, 6.931], [7.443, 7.768, 11.446], [5.634, 8.903, 5.38], [5.749, 5.392, 12.015], [8.567, 2.085, 11.48], [9.16, 6.843, 7.724], [8.917, 5.226, 5.673], [3.403, 1.2, 9.99], [8.129, 7.357, 10.063], [3.354, 1.25, 6.862], [6.888, 8.104, 7.706], [0.803, 9.166, 11.153], [7.098, 3.296, 6.089], [4.581, 2.198, 6.35], [8.854, 0.055, 7.516], [5.499, 1.121, 20.619], [5.715, 10.499, 12.629], [1.863, 7.658, 7.808], [5.819, 4.616, 10.622], [4.345, 6.115, 12.27], [4.987, 9.552, 11.488], [8.114, 7.74, 5.438], [9.384, 1.509, 24.448], [4.417, 10.042, 20.332], [8.236, 5.122, 20.846], [6.575, 1.507, 24.499], [9.385, 5.011, 24.446], [10.154, 8.226, 16.342], [1.645, 3.258, 22.687], [4.141, 8.508, 24.45], [8.266, 10.046, 18.957], [8.729, 4.017, 18.339], [8.253, 3.123, 16.64], [10.68, 10.256, 24.075], [3.856, 3.779, 16.034], [4.997, 2.984, 20.602], [4.136, 1.514, 24.444], [4.674, 1.388, 16.73], [8.013, 1.508, 22.976], [8.39, 1.242, 16.916], [4.176, 6.757, 22.49], [5.368, 9.625, 18.524], [9.391, 8.51, 24.449], [5.866, 4.263, 13.223], [8.434, 8.412, 20.827], [4.132, 5.011, 24.45], [6.574, 5.007, 24.5], [4.17, 3.265, 22.49], [6.929, 5.098, 19.068], [5.43, 6.758, 24.075], [3.898, 9.941, 17.17], [2.764, 5.009, 22.974], [9.007, 3.22, 20.269], [9.679, 6.578, 20.369], [4.363, 6.605, 20.402], [6.896, 3.258, 22.686], [10.682, 6.758, 24.071], [2.378, 8.454, 17.293], [2.912, 1.963, 20.804], [6.881, 3.184, 19.783], [8.327, 1.423, 20.944], [9.422, 3.257, 22.492], [1.741, 3.387, 19.876], [9.18, 9.969, 17.128], [8.012, 5.008, 22.975], [9.618, 0.022, 20.349], [9.424, 10.257, 22.491], [1.326, 5.009, 24.497], [6.993, 7.217, 14.815], [7.005, 8.4, 19.216], [1.325, 1.507, 24.503], [6.582, 8.51, 24.501], [6.899, 10.257, 22.683], [5.425, 3.258, 24.073], [5.582, 5.061, 20.684], [10.663, 4.669, 20.297], [6.9, 6.76, 22.689], [5.432, 10.256, 24.074], [1.649, 10.259, 22.687], [4.175, 10.255, 22.492], [8.276, 6.725, 18.92], [9.425, 6.76, 22.489], [2.924, 4.997, 20.736], [2.768, 8.509, 22.976], [2.761, 1.509, 22.976], [2.98, 8.31, 20.626], [10.629, 1.952, 19.969], [1.651, 6.76, 22.681], [4.043, 3.312, 18.779], [10.676, 3.257, 24.076], [5.593, 8.371, 20.731], [8.017, 8.508, 22.977], [1.332, 8.507, 24.498], [10.169, 3.062, 16.011], [7.003, 6.393, 12.202], [0.822, 7.247, 19.161], [1.605, 7.864, 14.713], [1.46, 8.808, 19.409], [1.28, 3.548, 16.137], [4.478, 2.108, 14.117], [7.468, 3.784, 13.886], [6.623, 8.57, 15.584], [7.546, 8.642, 17.069], [1.279, 5.041, 15.517], [9.984, 6.509, 14.339], [0.585, 9.086, 20.819], [6.97, 2.512, 14.86], [2.879, 10.222, 18.966], [1.267, 8.772, 15.973], [4.735, 3.074, 17.214], [2.613, 10.309, 15.457], [4.956, 8.756, 15.9], [1.934, 2.229, 14.946], [6.304, 3.909, 17.263], [7.265, 9.986, 14.696], [8.26, 4.709, 15.054], [10.754, 9.93, 18.525], [5.621, 6.7, 18.756], [0.206, 0.034, 15.641]]}, "run_times": ["melt and quench of 2 cells with the learned potential PET-MAD, 64 runs (169 atoms): 2,301 to 7,429 s each on 4 vCPUs (AMD EPYC, Intel Xeon).", "r²SCAN relaxation, 128 runs (169 atoms): 111 to 795 s each on 16 vCPUs (AMD EPYC, Intel Xeon).", "HSE06 single point, 4 runs (169 atoms): 723 to 1,147 s each on 16 vCPUs (AMD EPYC, Intel Xeon)."]}